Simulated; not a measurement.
{"material": "amorphous Si₀.₈Y₀.₂O₁.₉ on GaN", "family": "amorphous insulators on GaN and silicon carbide", "design": {"channel": "GaN", "host": "Si", "guest": "Y", "share": 0.2, "nitrogen": 0}, "what": "one cell of amorphous Si₀.₈Y₀.₂O₁.₉", "formula": "Y8O76Si32", "method": "Quenched from the melt with the learned potential PET-MAD, which also gave the vibrations, and relaxed with its cell in r²SCAN (our DFT code). The gap with vibrations is from one snapshot, so its difference from the gap at rest is noisy. A gap is at Γ. It passes over one filled level for every 20 anions, and up to as many empty ones that are spread over fewer than ten atoms. The optical permittivity is from r²SCAN in VASP.", "check_against_measurements": {"summary": "Barriers for holes were compared with 18 photoemission values from three groups, mostly of simple oxides on GaN. A change of insulator within one group's values was 0.63 eV off, against 1.03 eV for predicting no change, but among the metal oxides alone it was hardly better than predicting no change. Barriers for electrons failed the same check (1.6 eV off, no better than no change), and oxynitrides, the interface's own dipole and the other properties are unchecked.", "properties": {"barrier for holes": {"bar": "missed, with an error in a change of 0.63 eV, where 0.5 was allowed and predicting no change gives 1.03", "least_change_taken_as_resolved": "0.65 eV"}}, "failed": {"barrier for electrons": "an error in a change of 1.63 eV, against a bar of 0.50 and 1.60 for predicting no change"}}, "known_limit": "Against 12 measured cases on GaN and SiC, ten of this method's conduction edges were within about 0.8 eV, as often high as low. MgO's was about 3 eV too low, and that of an oxide of Al and Ti 1.5 eV too high. So a change in the barrier for electrons between insulators was no better than predicting none.", "caveats": ["By our own rule, a cell is partly crystallised if its cations' strongest Bragg peak is over half a perfect crystal's. Glassy ones have 0.15 to 0.4 of it, and some lie between.", "The hybrid's gaps of these glasses can miss those of real films by about 2 eV either way. Silica's is 9.9 eV against a measured 8.9 (Afanas'ev and Stesmans, 2000), and MgO's barriers on GaN are 2.3 eV for holes and 0.1 for electrons, against a measured 1.2 and 2.8 (Supardan and colleagues, 2019)."], "quench_ps": 13.8, "partly_crystallised": false, "density_g_cm3": 2.603, "optical_permittivity_zz": 2.319, "gap_ev": {"r2scan": 5.167, "hse06": 6.205, "dielectric_dependent_pbe0": 8.746, "dielectric_dependent_pbe0_with_vibrations": 8.289}, "cations": {"Si": {"anions_around": 4.0, "median_bond_angstrom": 1.624}, "Y": {"anions_around": 6.0, "median_bond_angstrom": 2.327}}, "largest_force_left_ev_angstrom": 0.033, "structure_from_learned_potential": {"lattice_angstrom": [[12.145, 0.0, 0.0], [0.0, 12.145, 0.0], [0.0, 0.0, 12.145]], "sites_fractional": [["O", 0.4506, 0.588, 0.8116], ["O", 0.0698, 0.1401, 0.8118], ["O", 0.6118, 0.6086, 0.959], ["O", 0.4327, 0.2748, 0.3222], ["Si", 0.34, 0.3396, 0.3984], ["O", 0.6419, 0.2112, 0.4244], ["O", 0.1365, 0.2749, 0.9728], ["Si", 0.7826, 0.8935, 0.1368], ["Y", 0.5259, 0.1106, 0.9732], ["Si", 0.5946, 0.7003, 0.2829], ["O", 0.9984, 0.1303, 0.0514], ["Si", 0.9211, 0.6408, 0.7648], ["Si", 0.4101, 0.8885, 0.9493], ["O", 0.3448, 0.8505, 0.6207], ["Si", 0.6752, 0.1163, 0.5101], ["O", 0.2262, 0.3432, 0.3284], ["Si", 0.9462, 0.0845, 0.8173], ["Y", 0.9414, 0.4506, 0.9606], ["Si", 0.4268, 0.4649, 0.849], ["Si", 0.0213, 0.6131, 0.3094], ["O", 0.7827, 0.4448, 0.5248], ["O", 0.9881, 0.3357, 0.116], ["O", 0.097, 0.9433, 0.0656], ["O", 0.6822, 0.9936, 0.4505], ["Si", 0.0411, 0.9137, 0.4775], ["Si", 0.7572, 0.2547, 0.8617], ["O", 0.702, 0.6646, 0.5623], ["O", 0.0017, 0.5985, 0.4397], ["O", 0.9116, 0.668, 0.2547], ["O", 0.1549, 0.2057, 0.1815], ["O", 0.0858, 0.5401, 0.9549], ["Si", 0.3453, 0.262, 0.7832], ["O", 0.4285, 0.6179, 0.5567], ["O", 0.4154, 0.3737, 0.752], ["O", 0.1352, 0.7354, 0.0166], ["O", 0.2814, 0.8844, 0.9743], ["Y", 0.305, 0.6797, 0.669], ["Si", 0.4827, 0.2923, 0.2007], ["O", 0.9128, 0.0452, 0.696], ["O", 0.5952, 0.0926, 0.6124], ["O", 0.5148, 0.1873, 0.1277], ["O", 0.9628, 0.9788, 0.8965], ["O", 0.9908, 0.8, 0.527], ["O", 0.5611, 0.9618, 0.2682], ["O", 0.0777, 0.8915, 0.3498], ["Si", 0.2819, 0.9092, 0.5171], ["O", 0.587, 0.3785, 0.2057], ["O", 0.81, 0.7146, 0.7487], ["O", 0.8819, 0.9624, 0.0921], ["O", 0.5992, 0.7312, 0.7665], ["O", 0.016, 0.2883, 0.3242], ["O", 0.4597, 0.9427, 0.0662], ["Y", 0.6902, 0.3647, 0.3682], ["Si", 0.1868, 0.8468, 0.0617], ["O", 0.2154, 0.2902, 0.7699], ["O", 0.9614, 0.018, 0.4901], ["Y", 0.901, 0.3829, 0.665], ["O", 0.4626, 0.7693, 0.9279], ["O", 0.3628, 0.1536, 0.7141], ["O", 0.8006, 0.1516, 0.5447], ["O", 0.6411, 0.7902, 0.3697], ["Si", 0.5395, 0.6749, 0.8742], ["Si", 0.1418, 0.2407, 0.312], ["O", 0.5443, 0.768, 0.1767], ["Si", 0.3847, 0.3525, 0.9969], ["O", 0.3777, 0.2376, 0.9201], ["O", 0.1632, 0.1439, 0.3961], ["O", 0.2318, 0.8406, 0.1884], ["O", 0.0085, 0.3486, 0.8137], ["O", 0.5873, 0.49, 0.4798], ["O", 0.5058, 0.4075, 0.9493], ["O", 0.3177, 0.2858, 0.516], ["O", 0.0024, 0.2179, 0.5928], ["O", 0.8268, 0.5496, 0.0811], ["Si", 0.1801, 0.8138, 0.3091], ["Si", 0.6875, 0.5278, 0.564], ["Si", 0.1051, 0.2653, 0.8418], ["Si", 0.5528, 0.8989, 0.1513], ["O", 0.7946, 0.7651, 0.1078], ["O", 0.0303, 0.4937, 0.2519], ["Si", 0.8125, 0.6482, 0.1688], ["Y", 0.4549, 0.0115, 0.6655], ["O", 0.774, 0.9189, 0.267], ["Si", 0.4678, 0.5561, 0.4507], ["O", 0.5023, 0.6273, 0.3411], ["Si", 0.6965, 0.6687, 0.6987], ["O", 0.3805, 0.3497, 0.1262], ["O", 0.2221, 0.665, 0.824], ["O", 0.7694, 0.3526, 0.9567], ["Si", 0.0727, 0.2337, 0.0829], ["Y", 0.2095, 0.1585, 0.5613], ["O", 0.2758, 0.8357, 0.4033], ["Si", 0.1196, 0.6572, 0.9064], ["O", 0.6706, 0.5329, 0.6994], ["O", 0.3842, 0.465, 0.406], ["O", 0.3165, 0.4453, 0.9278], ["O", 0.4492, 0.9774, 0.8587], ["O", 0.008, 0.705, 0.8406], ["O", 0.8587, 0.1651, 0.8759], ["O", 0.1536, 0.946, 0.548], ["Si", 0.922, 0.1119, 0.5786], ["O", 0.6929, 0.6199, 0.2328], ["O", 0.8314, 0.3891, 0.2656], ["O", 0.6644, 0.9323, 0.0812], ["Si", 0.6654, 0.9201, 0.3454], ["Si", 0.96, 0.3797, 0.2453], ["Si", 0.037, 0.674, 0.5448], ["O", 0.1654, 0.6753, 0.568], ["O", 0.9698, 0.61, 0.6425], ["O", 0.1308, 0.6893, 0.2963], ["Y", 0.6646, 0.4635, 0.0519], ["O", 0.6441, 0.1887, 0.8846], ["O", 0.7724, 0.3054, 0.7409], ["O", 0.3428, 0.0281, 0.5193], ["O", 0.8829, 0.5208, 0.8054], ["Si", 0.9871, 0.0012, 0.0251]]}, "structure_after_r2scan": {"lattice_angstrom": [[12.238, -0.216, 0.216], [-0.216, 12.409, -0.375], [0.216, -0.375, 11.89]], "sites_fractional": [["O", 0.4589, 0.589, 0.8129], ["O", 0.0543, 0.1299, 0.8065], ["O", 0.614, 0.6149, 0.9637], ["O", 0.4416, 0.2932, 0.3326], ["Si", 0.3431, 0.3469, 0.4146], ["O", 0.6495, 0.2022, 0.4155], ["O", 0.1194, 0.2807, 0.9594], ["Si", 0.7954, 0.8773, 0.131], ["Y", 0.4892, 0.1304, 0.9529], ["Si", 0.5904, 0.7018, 0.2774], ["O", 0.0193, 0.1176, 0.0522], ["Si", 0.9292, 0.6277, 0.7699], ["Si", 0.4214, 0.8871, 0.9499], ["O", 0.33, 0.8603, 0.6196], ["Si", 0.6774, 0.1159, 0.5038], ["O", 0.2343, 0.3533, 0.341], ["Si", 0.9284, 0.0814, 0.822], ["Y", 0.9444, 0.4365, 0.9562], ["Si", 0.4184, 0.4776, 0.8595], ["Si", 0.0231, 0.6148, 0.2983], ["O", 0.7786, 0.4338, 0.5263], ["O", 0.9769, 0.3236, 0.1146], ["O", 0.091, 0.9218, 0.0343], ["O", 0.6955, 0.9927, 0.4476], ["Si", 0.0287, 0.9063, 0.4815], ["Si", 0.7508, 0.249, 0.8706], ["O", 0.7254, 0.6576, 0.5702], ["O", 0.0029, 0.6005, 0.4308], ["O", 0.9149, 0.6665, 0.2516], ["O", 0.1614, 0.2355, 0.1697], ["O", 0.0872, 0.5297, 0.9533], ["Si", 0.3415, 0.2664, 0.7999], ["O", 0.4483, 0.6444, 0.5564], ["O", 0.3934, 0.3824, 0.7632], ["O", 0.159, 0.7231, 0.0113], ["O", 0.2919, 0.8889, 0.9744], ["Y", 0.3031, 0.6874, 0.6554], ["Si", 0.4796, 0.3078, 0.2021], ["O", 0.8862, 0.0476, 0.6986], ["O", 0.5893, 0.0949, 0.6035], ["O", 0.4883, 0.2029, 0.1192], ["O", 0.9417, 0.9776, 0.8947], ["O", 0.9846, 0.7957, 0.5348], ["O", 0.5783, 0.9606, 0.2643], ["O", 0.0666, 0.8827, 0.3504], ["Si", 0.2678, 0.9171, 0.5215], ["O", 0.5935, 0.3818, 0.2026], ["O", 0.821, 0.7005, 0.7705], ["O", 0.8889, 0.9648, 0.1061], ["O", 0.6133, 0.7316, 0.7747], ["O", 0.0225, 0.3078, 0.3265], ["O", 0.4766, 0.9444, 0.0653], ["Y", 0.6859, 0.3567, 0.3653], ["Si", 0.1899, 0.8442, 0.0516], ["O", 0.2162, 0.2545, 0.7571], ["O", 0.9461, 0.0037, 0.4918], ["Y", 0.8932, 0.3656, 0.6576], ["O", 0.4657, 0.7676, 0.9331], ["O", 0.4065, 0.1601, 0.7692], ["O", 0.8008, 0.1563, 0.5429], ["O", 0.6232, 0.7919, 0.3768], ["Si", 0.5458, 0.6761, 0.8789], ["Si", 0.145, 0.2589, 0.307], ["O", 0.5371, 0.7671, 0.1774], ["Si", 0.3762, 0.3811, 0.0169], ["O", 0.3476, 0.2666, 0.9428], ["O", 0.1558, 0.1559, 0.3775], ["O", 0.2214, 0.8548, 0.1835], ["O", 0.0138, 0.3392, 0.7919], ["O", 0.5942, 0.4975, 0.4787], ["O", 0.4979, 0.4187, 0.9529], ["O", 0.3126, 0.2831, 0.5242], ["O", 0.0029, 0.2015, 0.5896], ["O", 0.8318, 0.5435, 0.0754], ["Si", 0.1739, 0.8174, 0.3038], ["Si", 0.6947, 0.5258, 0.5664], ["Si", 0.097, 0.2534, 0.8263], ["Si", 0.5639, 0.8924, 0.1448], ["O", 0.8288, 0.757, 0.0885], ["O", 0.0309, 0.4962, 0.2347], ["Si", 0.822, 0.6498, 0.1591], ["Y", 0.4506, 0.0167, 0.666], ["O", 0.7771, 0.8859, 0.2664], ["Si", 0.4791, 0.5632, 0.4545], ["O", 0.5076, 0.6142, 0.332], ["Si", 0.7098, 0.6646, 0.7097], ["O", 0.3837, 0.3813, 0.1485], ["O", 0.2268, 0.6396, 0.8093], ["O", 0.7646, 0.3537, 0.9611], ["Si", 0.0708, 0.2353, 0.0763], ["Y", 0.1901, 0.1598, 0.5475], ["O", 0.2663, 0.8476, 0.3993], ["Si", 0.1288, 0.6405, 0.903], ["O", 0.672, 0.5328, 0.7044], ["O", 0.3845, 0.4712, 0.4399], ["O", 0.3159, 0.4749, 0.9545], ["O", 0.4563, 0.9668, 0.8522], ["O", 0.0191, 0.6896, 0.8472], ["O", 0.8533, 0.1689, 0.8916], ["O", 0.139, 0.9518, 0.5495], ["Si", 0.9115, 0.1039, 0.5792], ["O", 0.696, 0.6361, 0.2187], ["O", 0.8341, 0.392, 0.2752], ["O", 0.6801, 0.9007, 0.0741], ["Si", 0.6691, 0.9119, 0.3447], ["Si", 0.9601, 0.3831, 0.2446], ["Si", 0.0358, 0.6753, 0.5419], ["O", 0.1642, 0.6866, 0.5573], ["O", 0.9738, 0.6087, 0.6398], ["O", 0.1331, 0.6913, 0.2839], ["Y", 0.6623, 0.4729, 0.049], ["O", 0.6367, 0.1849, 0.8929], ["O", 0.7717, 0.2899, 0.7461], ["O", 0.3266, 0.0374, 0.5328], ["O", 0.8916, 0.5068, 0.8004], ["Si", 0.9876, 0.9928, 0.0208]]}, "run_times": ["r²SCAN and HSE06 on the channel's crystal in our DFT code (4 atoms): 11 s on 16 vCPUs (Intel Xeon).", "melt, quench and vibrations of the glass with PET-MAD, 6 runs (116 atoms): 2,917 to 3,143 s each on 4 vCPUs (AMD EPYC).", "r²SCAN relaxation of the glass in our DFT code, 6 runs (116 atoms): 120 to 729 s each on 16 vCPUs (AMD EPYC, Intel Xeon).", "levels of the glass in our DFT code, once with HSE06 and twice with dielectric-dependent PBE0, 6 runs (116 atoms): 244 to 573 s each on 16 vCPUs (AMD EPYC, Intel Xeon).", "melt and quench of the insulator on the channel with PET-MAD, 10 runs (293 atoms): 871 to 1,643 s each on 16 vCPUs (AMD EPYC, Intel Xeon).", "r²SCAN relaxation of the stack in our DFT code, 10 runs (383 atoms): 288 to 1,454 s each on 16 vCPUs (AMD EPYC, Intel Xeon)."]}